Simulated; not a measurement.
{"formula": "Rb2TeI6", "space_group": "Fm-3m", "property": "formation and cohesive energy", "units": {"formation energy": "eV per atom", "cohesive energy": "eV per atom"}, "notes": ["These energies are for 0 K, without zero-point motion, and without spin–orbit coupling unless their method names it.", "The starting structure is a calculated one from the Materials Cloud three-dimensional crystals database, as copied in the data set Massive Atomic Diversity, with 9 atoms in the primitive cell.", "A method without structure_from relaxed the crystal itself. Its time sums all of its runs on this crystal, with any search of magnetic orders. A method with structure_from starts from that ground state, whose runs its time leaves out, and so does one with relaxed_again_from, which then relaxes the crystal by its own method. Runs on elements and free atoms, which many crystals share, are mostly left out too. Machines differ, so like runs' times can differ severalfold. K-points are counted before symmetry."], "calculated": {"the local density approximation": [{"method": "LDA", "program": "our DFT code", "notes": ["Its PAW files were made for PBE, and in tests two programs' LDA formation energies typically differed by 0.01 eV per atom, and by 0.02 in oxides."], "values": {"formation energy": -0.757}, "vCPU_hours": 0.059, "longest_run": "Our DFT code, LDA single point with band energies (9 atoms, 4×4×4 k-mesh, bands at 33 k-points): 16 s on 4 vCPUs (Intel Xeon)"}], "GGAs": [{"method": "AM05", "program": "VASP 6.6.1", "values": {"formation energy": -0.752}}, {"method": "BLYP", "program": "our DFT code", "values": {"formation energy": -0.774}, "vCPU_hours": 0.06, "longest_run": "Our DFT code, BLYP relaxation (9 atoms, 5×5×5 k-mesh, 2 steps): 14 s on 4 vCPUs (Intel Xeon)"}, {"method": "PBE", "program": "VASP 6.6.1", "values": {"formation energy": -0.773}}, {"method": "PBE", "program": "our DFT code", "values": {"formation energy": -0.776}, "vCPU_hours": 0.041, "longest_run": "Our DFT code, PBE relaxation (9 atoms, 3×3×3 k-mesh, 6 steps): 9 s on 4 vCPUs (AMD EPYC)"}, {"method": "PBEsol", "program": "our DFT code", "values": {"formation energy": -0.762}, "vCPU_hours": 0.048, "longest_run": "Our DFT code, PBEsol relaxation (9 atoms, 5×5×5 k-mesh, 5 steps): 16 s on 4 vCPUs (Intel Xeon)"}, {"method": "PBEsol", "program": "VASP 6.6.1", "values": {"formation energy": -0.759}}, {"method": "revPBE", "program": "our DFT code", "values": {"formation energy": -0.769}, "vCPU_hours": 0.06, "longest_run": "Our DFT code, revPBE single point with band energies (9 atoms, 3×3×3 k-mesh, bands at 22 k-points): 16 s on 4 vCPUs (Intel Xeon)"}, {"method": "RPBE", "program": "our DFT code", "values": {"formation energy": -0.77}, "vCPU_hours": 0.07, "longest_run": "Our DFT code, RPBE relaxation (9 atoms, 5×5×5 k-mesh, 2 steps): 15 s on 4 vCPUs (Intel Xeon)"}], "GGAs with dispersion forces": [{"method": "BEEF-vdW", "program": "VASP 6.6.1", "values": {"formation energy": -0.801}}, {"method": "optB86b-vdW", "program": "VASP 6.6.1", "values": {"formation energy": -0.791}}, {"method": "optB88-vdW", "program": "VASP 6.6.1", "values": {"formation energy": -0.805}}, {"method": "PBE+D3", "program": "our DFT code", "values": {"formation energy": -0.782}, "vCPU_hours": 0.047, "longest_run": "Our DFT code, PBE+D3 single point with band energies (9 atoms, 3×3×3 k-mesh, bands at 22 k-points): 12 s on 4 vCPUs (AMD EPYC)"}, {"method": "rev-vdW-DF2", "program": "VASP 6.6.1", "values": {"formation energy": -0.778}}, {"method": "revPBE+D3", "program": "our DFT code", "values": {"formation energy": -0.787}, "vCPU_hours": 0.047, "longest_run": "Our DFT code, revPBE+D3 single point with band energies (9 atoms, 3×3×3 k-mesh, bands at 22 k-points): 13 s on 4 vCPUs (AMD EPYC)"}, {"method": "rVV10", "program": "VASP 6.6.1", "values": {"formation energy": -0.762}}, {"method": "vdW-DF-cx", "program": "VASP 6.6.1", "values": {"formation energy": -0.786}}, {"method": "vdW-DF2", "program": "VASP 6.6.1", "values": {"formation energy": -0.796}}, {"method": "vdW-DF3-opt2", "program": "VASP 6.6.1", "values": {"formation energy": -0.773}}], "meta-GGAs": [{"method": "LAK", "program": "VASP 6.6.1", "values": {"formation energy": -0.827}}, {"method": "MS2", "program": "VASP 6.6.1", "values": {"formation energy": -0.803}}, {"method": "revTPSS", "program": "VASP 6.6.1", "notes": ["In our tests this functional took one or more elements, which it isn't run on, to energies that seem too low by over 0.1 eV per atom. A compound could do the same."], "values": {"formation energy": -0.81}}, {"method": "r²SCAN", "program": "our DFT code", "values": {"formation energy": -0.885, "cohesive energy": 2.14}, "vCPU_hours": 0.063, "longest_run": "Our DFT code, r²SCAN single point with band energies (9 atoms, 3×3×3 k-mesh, bands at 22 k-points): 15 s on 4 vCPUs (Intel Xeon)"}, {"method": "r²SCAN", "program": "VASP 6.6.1", "values": {"formation energy": -0.885, "cohesive energy": 2.14}}, {"method": "r²SCAN", "program": "ABINIT 10.8.3", "values": {"formation energy": -0.887}}, {"method": "r²SCAN+D3", "program": "our DFT code", "values": {"formation energy": -0.884}, "vCPU_hours": 0.062, "longest_run": "Our DFT code, r²SCAN+D3 single point with band energies (9 atoms, 3×3×3 k-mesh, bands at 22 k-points): 16 s on 4 vCPUs (Intel Xeon)"}, {"method": "r²SCAN+D4", "program": "our DFT code", "values": {"formation energy": -0.878}, "vCPU_hours": 0.051, "longest_run": "Our DFT code, r²SCAN+D4 single point with band energies (9 atoms, 3×3×3 k-mesh, bands at 22 k-points): 15 s on 4 vCPUs (Intel Xeon)"}, {"method": "r²SCAN+rVV10", "program": "our DFT code", "values": {"formation energy": -0.876, "cohesive energy": 2.31}, "vCPU_hours": 0.082, "longest_run": "Our DFT code, r²SCAN+rVV10 relaxation (9 atoms, 3×3×3 k-mesh, 6 steps): 14 s on 4 vCPUs (AMD EPYC)"}, {"method": "r²SCAN+rVV10, corrected for spin–orbit coupling", "program": "our DFT code", "structure_from": "r²SCAN+rVV10", "spin_orbit_shift_from": {"formation energy": "r²SCAN+rVV10+SOC in our DFT code"}, "values": {"formation energy": -0.863}, "vCPU_hours": 0.08, "longest_run": "Our DFT code, r²SCAN+rVV10+SOC single point with band energies (9 atoms, 16 k-points, bands at 9 k-points): 9 s on 16 vCPUs (AMD EPYC)"}, {"method": "r²SCAN, corrected for spin–orbit coupling", "program": "our DFT code", "structure_from": "r²SCAN", "spin_orbit_shift_from": {"formation energy": "r²SCAN+SOC in our DFT code"}, "values": {"formation energy": -0.872}, "vCPU_hours": 0.062, "longest_run": "Our DFT code, r²SCAN+SOC single point with band energies (9 atoms, 16 k-points, bands at 9 k-points): 8 s on 16 vCPUs (AMD EPYC)"}], "hybrid functionals": [{"method": "B3LYP", "program": "our DFT code", "values": {"formation energy": -0.826}, "vCPU_hours": 0.67, "longest_run": "Our DFT code, B3LYP relaxation (9 atoms, 16 k-points, 5 steps): 88 s on 16 vCPUs (Intel Xeon)"}, {"method": "HSE06", "program": "our DFT code", "values": {"formation energy": -0.832}, "vCPU_hours": 0.54, "longest_run": "Our DFT code, HSE06 single point with band energies (9 atoms, 3×3×3 k-mesh, bands at 2 k-points): 45 s on 16 vCPUs (Intel Xeon)"}, {"method": "HSE06", "program": "VASP 6.6.1", "values": {"formation energy": -0.84}}, {"method": "HSE06+D3", "program": "our DFT code", "values": {"formation energy": -0.85}, "vCPU_hours": 0.28, "longest_run": "Our DFT code, HSE06+D3 relaxation (9 atoms, 16 k-points, 5 steps): 22 s on 16 vCPUs (AMD EPYC)"}, {"method": "HSEsol", "program": "our DFT code", "values": {"formation energy": -0.832}, "vCPU_hours": 1.0, "longest_run": "Our DFT code, HSEsol relaxation (9 atoms, 16 k-points, 5 steps): 2.7 min on 16 vCPUs (Intel Xeon)"}, {"method": "PBE0", "program": "our DFT code", "values": {"formation energy": -0.838}, "vCPU_hours": 0.56, "longest_run": "Our DFT code, PBE0 relaxation (9 atoms, 16 k-points, 6 steps): 69 s on 16 vCPUs (AMD EPYC)"}, {"method": "r²SCAN0", "program": "our DFT code", "values": {"formation energy": -0.898}, "vCPU_hours": 0.33, "longest_run": "Our DFT code, r²SCAN0 relaxation (9 atoms, 16 k-points, 5 steps): 33 s on 16 vCPUs (AMD EPYC)"}, {"method": "r²SCANh", "program": "our DFT code", "values": {"formation energy": -0.894}, "vCPU_hours": 0.45, "longest_run": "Our DFT code, r²SCANh relaxation (9 atoms, 16 k-points, 4 steps): 57 s on 16 vCPUs (AMD EPYC)"}, {"method": "HSE06, corrected for spin–orbit coupling", "program": "our DFT code", "structure_from": "HSE06", "spin_orbit_shift_from": {"formation energy": "r²SCAN+SOC in our DFT code"}, "values": {"formation energy": -0.819}, "vCPU_hours": 0.53, "longest_run": "Our DFT code, HSE06+SOC single point with band energies (9 atoms, 2×2×2 k-mesh, bands at 1 k-point): 88 s on 16 vCPUs (Intel Xeon)"}]}, "without_a_value": [{"methods": ["SCAN in VASP"], "why": "Our set-up doesn't run it."}, {"methods": ["r²SCAN-L in VASP"], "why": "Our set-up doesn't run it."}, {"methods": ["OFR2 in VASP"], "why": "Our set-up doesn't run it."}]}